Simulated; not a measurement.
{"formula": "ReTe2", "space_group": "P-1", "property": "Seebeck coefficient against doping and temperature", "of": {"carriers": "holes"}, "method": {"name": "Boltzmann equation at a constant relaxation time, on r²SCAN's bands with spin–orbit coupling and without rVV10", "program": "The DFT code and BoltzTraP2 26.3.1", "known_error": "In our tests on 18 doped crystals with gaps under 1 eV in r²SCAN, it missed 76 measured coefficients by 24 μV/K in the median, and nine in ten by under 100."}, "notes": ["BoltzTraP2 interpolated the bands from 513 k-points that symmetry leaves distinct, and misses further points near the edges by about 1 meV.", "The undoped values hang on the gap, and the coefficient above all on the assumption that electrons and holes have the same relaxation time. At 300 K they hold only for a perfect crystal, since a real one's defects can outnumber so few carriers.", "Each mass is that of one parabolic band with as many holes and the same conductivity or Seebeck coefficient. Those are of the holes alone, and count the undoped crystal's own among them.", "The values without an axis are for grains of all orientations side by side. In so low a symmetry the axes are the conductivity's principal ones, which are found anew at each doping and temperature.", "While one sign of carrier conducts, the coefficient depends on how the relaxation time changes with energy, and not on its length. The second set of values has scattering in proportion to the density of states, which in doped crystals missed measurements by more, nearly always falling short, and sometimes had the wrong sign.", "The highest power factor is sought among the dopings of 10¹⁷ to 10²¹ per cm³ that give the coefficient the carriers' own sign, and leave the Fermi level within 0.5 eV of the gap.", "Doping only moves the Fermi level in the static crystal's bands, which is crude at 10²¹ per cm³. Phonon drag and polarons are left out, and whether the crystal can be so doped or so heated isn't calculated.", "The remaining notes are on the crystal's structure and ground state.", "Without spin–orbit coupling, a narrow gap in r²SCAN+rVV10 of a compound of Sb, Te, Hg or Tl can be too wide as well as too narrow."], "caution": "Some of these results are doubtful; see the notes after them.", "values": {"net_doping_per_cm3": [1e+18, 1e+19, 1e+20, 1e+21], "seebeck_coefficient_microvolt_per_K": {"300 K": [557, 360, 174, 34], "600 K": [266, 417, 242, 69], "900 K": [133, 207, 269, 99]}, "seebeck_coefficient_with_scattering_by_density_of_states_microvolt_per_K": {"300 K": [496, 301, 133, 8], "600 K": [339, 385, 208, 31], "900 K": [222, 260, 237, 54]}, "seebeck_coefficient_by_axis_microvolt_per_K": {"best conducting": {"300 K": [558, 361, 175, 21], "600 K": [334, 420, 235, 47], "900 K": [140, 239, 259, 75]}, "second": {"300 K": [539, 343, 160, 46], "600 K": [222, 414, 249, 89], "900 K": [144, 218, 288, 121]}, "third": {"300 K": [583, 386, 192, 43], "600 K": [192, 414, 250, 82], "900 K": [110, 140, 266, 112]}}, "conductivity_over_relaxation_time_1e18_per_ohm_m_s": {"300 K": [0.035, 0.35, 3.4, 25], "600 K": [0.091, 0.32, 3.0, 23], "900 K": [0.67, 0.75, 2.7, 20]}, "conductivity_over_relaxation_time_by_axis_1e18_per_ohm_m_s": {"best conducting": {"300 K": [0.054, 0.54, 5.2, 36], "600 K": [0.12, 0.48, 4.5, 31], "900 K": [0.87, 1.0, 3.8, 26]}, "second": {"300 K": [0.032, 0.32, 2.9, 23], "600 K": [0.08, 0.27, 2.5, 22], "900 K": [0.59, 0.66, 2.4, 21]}, "third": {"300 K": [0.019, 0.19, 2.0, 16], "600 K": [0.068, 0.21, 1.9, 16], "900 K": [0.54, 0.59, 1.8, 14]}}, "undoped_seebeck_coefficient_microvolt_per_K": {"300 K": 196, "600 K": 138, "900 K": 123}, "undoped_seebeck_coefficient_with_scattering_by_density_of_states_microvolt_per_K": {"300 K": 326, "600 K": 254, "900 K": 216}, "undoped_seebeck_coefficient_by_axis_microvolt_per_K": {"best conducting": {"300 K": 208, "600 K": 158, "900 K": 125}, "second": {"300 K": 297, "600 K": 146, "900 K": 134}, "third": {"300 K": 26, "600 K": 95, "900 K": 109}}, "undoped_conductivity_over_relaxation_time_1e18_per_ohm_m_s": {"300 K": 0.00025, "600 K": 0.081, "900 K": 0.66}, "undoped_conductivity_over_relaxation_time_by_axis_1e18_per_ohm_m_s": {"best conducting": {"300 K": 0.00033, "600 K": 0.11, "900 K": 0.87}, "second": {"300 K": 0.00024, "600 K": 0.072, "900 K": 0.58}, "third": {"300 K": 0.00017, "600 K": 0.063, "900 K": 0.54}}, "undoped_carriers_of_each_sign_per_cm3": {"300 K": 4200000000000000.0, "600 K": 1.7e+18, "900 K": 1.7e+19}, "fermi_level_below_the_valence_band_top_eV": {"300 K": [-0.1, -0.04, 0.03, 0.21], "600 K": [-0.22, -0.14, -0.01, 0.2], "900 K": [-0.22, -0.2, -0.08, 0.17]}, "conductivity_mass_in_electron_masses": {"300 K": [0.8, 0.8, 0.84, 1.1], "600 K": [0.92, 0.92, 0.95, 1.2], "900 K": [1.1, 1.1, 1.1, 1.4]}, "seebeck_mass_in_electron_masses": {"300 K": [1.6, 1.6, 1.6, 1.1], "600 K": [1.5, 1.5, 1.5, 1.2], "900 K": [1.4, 1.4, 1.4, 1.2]}, "highest_power_factor_over_relaxation_time_1e10_W_per_m_K2_s": {"300 K": 10, "600 K": 20, "900 K": 27}, "doping_at_that_power_factor_per_cm3": {"300 K": 1e+20, "600 K": 2e+20, "900 K": 4e+20}, "seebeck_coefficient_at_that_power_factor_microvolt_per_K": {"300 K": 154, "600 K": 170, "900 K": 174}, "gap_of_these_bands_eV": 0.5}, "structure": {"cell": {"a": 7.047, "b": 7.173, "c": 7.476, "alpha": 71.29, "beta": 76.75, "gamma": 60.98}, "sites": [["Re", "2i", 0.0109, 0.2981, 0.0035], ["Re", "2i", 0.4241, 0.3204, 0.0112], ["Te", "2i", 0.1128, 0.359, 0.2929], ["Te", "2i", 0.1659, 0.85, 0.185], ["Te", "2i", 0.3411, 0.6799, 0.7449], ["Te", "2i", 0.3784, 0.1228, 0.7865]], "relaxed_in": "r²SCAN+rVV10", "starting_structure": "a calculated one from the Materials Project"}, "ground_state": {"method": "r²SCAN+rVV10", "program": "dft", "energy_above_hull_meV_per_atom": 60, "magnetic_order": "none"}, "notes_on_the_results": {"notes": ["The undoped crystal's own electrons and holes change the coefficient by 10 μV/K or more up to 10¹⁹ per cm³ at 600 K and up to 10²⁰ at 900 K, and the second set's often at heavier doping and lower temperature too. Those values hang on the gap, and on giving electrons and holes the same relaxation time. r²SCAN usually makes a gap too narrow. HSE06 gives these bands a gap of 0.81 eV.", "The bands have a gap of 0.50 eV, against a gap of 0.55 eV without spin–orbit coupling.", "Within 0.3 eV of their top, the valence bands have maxima at a point near k = (0.27, 0.15, 0.12) (2 valleys) and at the zone-boundary point k = (0, 0, 0.5) (one valley, 0.24 eV lower). Here k is in the reciprocal axes of the conventional cell. Valleys with a barrier of under 15 meV between them count as one."]}, "run_times": {"this_property": ["r²SCAN single point, 2 runs (12 atoms): 8 s (36 k-points) and 58 s (140 k-points) on 4 vCPUs.", "r²SCAN single point with band energies, 2 runs (12 atoms, 100 k-points): 30 s (bands at 45 k-points) and 36 s (bands at 246 k-points) on 4 vCPUs.", "r²SCAN single point with band energies (12 atoms, 100 k-points, bands at 75 k-points): 10 s on 16 vCPUs (AMD EPYC).", "r²SCAN+SOC single point with band energies, 4 runs (12 atoms, 4×4×4 k-mesh): from 43 s (bands at 71 k-points) to 95 s (bands at 154 k-points) on 16 vCPUs (AMD EPYC), summing to 5.3 min.", "BoltzTraP2, band interpolation and Boltzmann transport (12 atoms, 11 bands, 513 irreducible k-points): 8 s on 4 vCPUs (AMD EPYC).", "BoltzTraP2, band interpolation and search for valleys (12 atoms, 11 bands, 513 irreducible k-points): 5 s on 4 vCPUs (AMD EPYC).", "Together these used 98 vCPU-minutes."]}}